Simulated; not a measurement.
{"formula": "Mn2Pt9Sn", "space_group": "P4/mmm", "property": "electric field gradients and quadrupole couplings", "method": {"name": "r²SCAN", "program": "dft", "known_error": "These runs use the DFT code's usual PAW data, as the ground state did."}, "notes": ["The gradients are for atoms at rest. Vzz is the tensor's principal value of largest size. A coupling is the size of eQVzz/h, for the isotope's tabulated quadrupole moment Q (Stone, IAEA, INDC(NDS)-0833, 2021). A site's number counts its element's sites in the structure's order.", "Spin–orbit coupling is left out, which can move the gradients at and beside Pt and Sn. In our tests it moved some heavy elements' by next to nothing, and Bi's in Bi₂Se₃ by over half.", "The gradients are those of the magnetic state, whose order, uneven filling of the orbitals or slight distortion can give a site a gradient or an asymmetry that the structure's symmetry forbids. Where it makes a site's atoms differ, the largest is given. An NQR line leaves out the hyperfine field of that order, which would split it.", "The remaining notes are on the crystal's structure and ground state.", "r²SCAN can give a metal moments that are too large, or that the real one lacks, and can choose the wrong order."], "caution": "Some of these results are doubtful; see the notes after them.", "structure": {"cell": {"a": 3.951, "c": 11.849}, "sites": [["Mn", "2g", 0, 0, 0.3376], ["Pt", "1c", 0.5, 0.5, 0], ["Pt", "2e", 0, 0.5, 0.5], ["Pt", "2h", 0.5, 0.5, 0.3363], ["Pt", "4i", 0, 0.5, 0.1739], ["Sn", "1a", 0, 0, 0]], "relaxed_in": "r²SCAN", "starting_structure": "a calculated one from the Alexandria database"}, "values": {"sites": {"Mn": {"Vzz_1e21_V_per_m2": -0.27, "asymmetry": 0.0, "isotope": "55Mn", "quadrupole_coupling_size_MHz": 2.12, "highest_NQR_line_MHz": 0.636}, "Pt1": {"Vzz_1e21_V_per_m2": -14.7, "asymmetry": 0.0, "Vzz_axis": "along c"}, "Pt2": {"Vzz_1e21_V_per_m2": -3.77, "asymmetry": 0.3, "Vzz_axis": "at right angles to c"}, "Pt3": {"Vzz_1e21_V_per_m2": -3.18, "asymmetry": 0.0, "Vzz_axis": "along c"}, "Pt4": {"Vzz_1e21_V_per_m2": -10.4, "asymmetry": 0.19, "Vzz_axis": "at right angles to c"}, "Sn": {"Vzz_1e21_V_per_m2": 1.75, "asymmetry": 0.0}}}, "ground_state": {"method": "r²SCAN", "program": "dft", "energy_above_hull_meV_per_atom": 10, "magnetic_order": "ferromagnetic"}, "notes_on_the_results": {"notes": ["By Löwdin's projections in the DFT code, Pt1's d orbitals hold 9.08 electrons, and dxy + dx²−y² − (dxz + dyz)/2 − dz² is +0.01, with z along the axis of Vzz; Pt2's d orbitals hold 9.01 electrons, and dxy + dx²−y² − (dxz + dyz)/2 − dz² is +0.09, with z along the axis of Vzz; Pt4's d orbitals hold 9.04 electrons, and dxy + dx²−y² − (dxz + dyz)/2 − dz² is +0.06, with z along the axis of Vzz. These counts move charge from anions to cations, so they compare only between sites with like neighbours, and to about 0.03 electron. A positive imbalance makes Vzz more positive, but uneven p orbitals, which aren't counted, often outweigh it.", "The gradient at Pt1, Pt2, Pt3 and Pt4 is what is left of large parts that cancel.", "At Mn and Sn, a coarser mesh of k-points may change the gradient by up to a quarter, or by 0.04 × 10²¹ V/m² where it is small.", "We haven't compared a gradient at Pt1, Pt2, Pt3 and Pt4 with measurement, so the known error doesn't cover it."]}, "run_times": {"this_property": ["r²SCAN single point with electric field gradients (12 atoms, 1,014 k-points, spin-polarised): 51 s on 16 vCPUs (Intel Xeon).", "r²SCAN single point with electric field gradients on a coarser k-mesh as a check (12 atoms, 486 k-points, spin-polarised): 2.7 min on 4 vCPUs (Intel Xeon).", "r²SCAN single point (12 atoms, 648 k-points, spin-polarised): 61 s on 16 vCPUs (AMD EPYC).", "Together these used 41 vCPU-minutes."]}}